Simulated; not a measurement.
{"material": "Ta₂Co on SiGe(001)", "family": "metallic compounds on silicon and germanium", "design": {"semiconductor": "SiGe", "face": "(001)", "contact": "Ta2Co"}, "name": "Ta₂Co on SiGe(001)", "semiconductor": "SiGe", "semiconductor_face": "(001)", "contact": "Ta2Co", "contact_structure": "relaxed from COD 1524529", "contact_space_group": "I4/mcm", "spin": "none, so any magnetic order is left out", "terminating_element": null, "segregated_element": null, "method": "Periodic cells of alternating semiconductor and contact, each with two interfaces and its own orientation of the contact, which takes the strain. The learned potential PET-MAD chose each cell's endings and arrangement. Our DFT code then relaxed all but the semiconductor's middle in r²SCAN (PAW, 480 eV). A barrier joins r²SCAN's Fermi level to the bulk's HSE06 band edges through the electrostatic potential in that middle, with spin–orbit coupling in the valence edge. It and the interface energy are means of the cell's two interfaces. The interface energy is against the bulk semiconductor and the strained contact, whose strain energy is the learned potential's, at the chemical potentials given, which are in the middle of any range that is left free, and against the pure element for any added atoms. That with no reservoir has each cell at the potentials that favour it least, of those that the two crystals allow. A relaxation has settled once its forces are under 0.12 eV/Å and the next step promises under 0.03 eV, or once they are under 0.35 eV/Å and two steps have gained under 0.03 eV.", "check_against_measurements": {"summary": "This method failed its comparison with measurements on such contacts. Against published barriers of 12 compound contacts on Si and Ge, half of them sputtered nitrides and most with one reading, it was 0.30 eV off (root mean square). The difference between two contacts was 0.36 eV off, which is worse than the 0.26 eV of predicting none, and had the right sign in only 7 of 18 pairs that differ by 0.2 eV or more. Three of the nitrides, including the worst miss, had an amorphous layer at the interface, which the calculation lacks, but it fails without them too. SiGe and interface energies are unchecked. So these values are this method's, and aren't known to be a real contact's.", "properties": {}}, "notes": ["every interface is clean and at 0 K; the search lets the outer 3 to 4 Å of each crystal mix, which for a reactive metal can take up most or all of the contact, as that may be only 11 Å thick", "the search is short and can miss the lowest arrangement, and the barriers have no image lowering or band bending", "the k-mesh is shifted to leave out the zone's centre, so states at a band's very edge aren't sampled; a negative barrier means that the Fermi level lies in the band, and its size is rough", "VASP supplied the band edges' small steps from the k-mesh to the true extrema, and the spin–orbit shift", "SiGe is an ordered crystal, which stands for the alloy with equal parts"], "caution": "Some of these results are doubtful; see the notes after them.", "electron_barrier_eV": 0.7, "hole_barrier_eV": 0.33, "hse06_band_gap_eV": 1.03, "interface_energy_J_per_m2": 0.24, "interface_energy_with_no_reservoir_J_per_m2": 0.38, "values_are": "means over the cells", "cells_without_a_result": 0, "barrier_standard_error_eV": 0.14, "barrier_standard_error_is": "from the 0.14 eV by which such a contact's cells usually scatter", "chemical_potentials_against_the_elements_eV": {"Si": 0.01, "Ge": 0.01, "Ta": -0.14, "Co": -0.29}, "cells": [{"contact_face": "(001)", "contact_strains_percent": [1.9, 1.9], "area_angstrom2": 76.9, "formula": "Co25Ge43Si43Ta41", "electron_barrier_eV": 0.7, "hole_barrier_eV": 0.33, "interface_energy_J_per_m2": 0.24, "rough_electron_barriers_at_the_semiconductors_upper_and_lower_faces_from_the_field_in_its_middle_eV": [0.78, 0.63], "depth_of_the_deepest_atom_whose_bonding_differs_from_the_bulks_angstrom": 4.2, "k_mesh": [4, 4, 1], "largest_force_eV_per_angstrom": 0.106, "relaxation_settled": true, "thickest_mixed_layer_angstrom": 2.1, "contact_atoms": 66, "contact_atoms_over_3.6_angstrom_from_the_semiconductors": 40, "structure_from_the_learned_potential": {"lattice_angstrom": [[3.921, 7.841, 0.0], [-7.841, 3.921, 0.0], [3.282, 2.81, 35.633]], "species": ["Co", "Co", "Co", "Co", "Ta", "Ta", "Ta", "Ta", "Ta", "Ta", "Ta", "Ta", "Co", "Co", "Co", "Co", "Si", "Si", "Si", "Ge", "Ge", "Ge", "Ge", "Ge", "Si", "Si", "Si", "Si", "Si", "Ge", "Ge", "Ge", "Ge", "Ge", "Si", "Si", "Si", "Si", "Si", "Ge", "Ge", "Ge", "Ge", "Ge", "Si", "Si", "Si", "Si", "Si", "Ge", "Ge", "Ge", "Ge", "Ge", "Si", "Si", "Si", "Si", "Si", "Ge", "Ge", "Ge", "Ge", "Ge", "Si", "Si", "Si", "Si", "Si", "Ge", "Ge", "Ge", "Ge", "Ge", "Si", "Si", "Si", "Si", "Si", "Ge", "Ge", "Ge", "Ge", "Ge", "Si", "Si", "Si", "Si", "Si", "Ge", "Ge", "Ge", "Ge", "Ge", "Co", "Ta", "Ge", "Si", "Ge", "Ge", "Si", "Si", "Si", "Si", "Co", "Co", "Co", "Co", "Ta", "Ta", "Ta", "Ta", "Ta", "Ta", "Ta", "Ta", "Co", "Co", "Co", "Co", "Ta", "Ta", "Ta", "Ta", "Ta", "Ta", "Ta", "Ta", "Co", "Co", "Co", "Co", "Ta", "Ta", "Ta", "Ta", "Ta", "Ta", "Ta", "Ta", "Co", "Co", "Co", "Co", "Ta", "Ta", "Ta", "Ta", "Ta", "Ta", "Ta", "Ta"], "cartesian_positions_angstrom": [[-2.495, 6.847, -13.996], [1.437, 4.879, -13.988], [-0.52, 0.969, -13.99], [-4.462, 2.935, -13.971], [1.078, 9.113, -12.977], [-0.192, 6.527, -12.968], [-2.195, 9.157, -12.912], [-6.06, 4.599, -12.894], [-2.8, 4.548, -12.912], [-0.248, 3.254, -12.907], [3.1, 6.497, -12.921], [-4.751, 7.149, -12.856], [-2.466, 6.834, -11.349], [1.422, 4.912, -11.328], [-0.542, 1.016, -11.308], [-4.478, 2.884, -11.239], [-6.502, 6.477, -10.942], [-2.988, 10.972, -10.928], [-2.143, 2.758, -10.951], [-0.654, 8.348, -10.871], [1.576, 7.318, -10.901], [-0.879, 4.999, -10.849], [-4.247, 5.228, -10.686], [-3.997, 8.643, -10.701], [-1.655, 10.044, -9.214], [2.091, 5.519, -9.178], [-2.334, 5.926, -9.152], [-1.167, 1.837, -8.942], [-6.622, 5.889, -8.707], [-1.955, 7.934, -7.781], [2.037, 7.674, -7.751], [-1.973, 3.912, -7.71], [-5.872, 3.916, -7.576], [-5.936, 7.801, -7.474], [0.022, 7.825, -6.341], [-3.893, 3.925, -6.247], [-3.876, 7.855, -6.259], [-0.01, -0.053, -6.232], [-0.079, 3.964, -6.202], [-3.921, 1.96, -4.852], [-3.921, 5.881, -4.852], [-3.921, 9.802, -4.852], [0.0, 1.96, -4.852], [0.0, 5.881, -4.852], [1.96, 5.881, -3.465], [-1.96, 1.96, -3.465], [-1.96, 5.881, -3.465], [-1.96, 9.802, -3.465], [-5.881, 5.881, -3.465], [1.96, 7.841, -2.079], [-1.96, 3.921, -2.079], [-1.96, 7.841, -2.079], [-5.881, 3.921, -2.079], [1.96, 3.921, -2.079], [-3.921, 7.841, -0.693], [0.0, 0.0, -0.693], [0.0, 3.921, -0.693], [0.0, 7.841, -0.693], [-3.921, 3.921, -0.693], [-3.921, 9.802, 0.693], [0.0, 1.96, 0.693], [0.0, 5.881, 0.693], [-3.921, 1.96, 0.693], [-3.921, 5.881, 0.693], [-1.96, 5.881, 2.079], [-1.96, 9.802, 2.079], [-5.881, 5.881, 2.079], [1.96, 5.881, 2.079], [-1.96, 1.96, 2.079], [-1.96, 7.841, 3.465], [-5.881, 3.921, 3.465], [1.96, 3.921, 3.465], [1.96, 7.841, 3.465], [-1.96, 3.921, 3.465], [0.0, 3.921, 4.852], [0.0, 7.841, 4.852], [-3.921, 3.921, 4.852], [-3.921, 7.841, 4.852], [0.0, 0.0, 4.852], [-0.105, 5.878, 6.144], [-3.93, 2.03, 6.222], [-3.966, 5.872, 6.345], [-3.948, 9.769, 6.308], [0.057, 1.938, 6.206], [-1.945, 9.783, 7.723], [-1.905, 2.086, 7.534], [-1.905, 5.856, 7.735], [1.735, 5.484, 7.56], [-5.988, 6.008, 7.843], [-1.018, 7.839, 8.805], [-0.95, 3.906, 8.866], [1.512, 7.93, 8.698], [-6.182, 3.879, 9.124], [-4.064, 7.37, 9.3], [1.493, 3.912, 9.182], [-4.548, 9.996, 9.456], [-6.908, 6.246, 10.964], [-4.628, 3.555, 11.037], [1.114, 5.518, 11.004], [-3.48, 5.818, 11.111], [-0.964, 8.05, 11.164], [2.282, 7.896, 11.111], [-1.462, 3.383, 11.144], [-3.115, 9.176, 11.289], [-7.078, 3.755, 11.441], [-3.147, 1.798, 11.675], [-5.042, 7.768, 11.577], [-1.173, 5.728, 11.749], [-5.417, 5.406, 13.066], [-0.824, 1.538, 13.085], [-1.462, 9.97, 13.144], [-4.806, 10.013, 13.074], [0.492, 7.35, 13.171], [-2.769, 7.38, 13.181], [0.423, 4.085, 13.161], [-2.859, 4.11, 13.188], [-7.058, 3.786, 14.17], [-5.093, 7.707, 14.205], [-3.112, 1.811, 14.251], [-1.18, 5.728, 14.287], [-0.893, 8.062, 15.538], [-6.761, 6.083, 15.488], [1.153, 5.463, 15.523], [-4.753, 3.5, 15.521], [-3.497, 6.006, 15.531], [2.413, 7.982, 15.501], [-1.44, 3.414, 15.533], [-3.416, 9.326, 15.498], [-5.091, 7.704, 16.692], [-3.131, 1.818, 16.715], [-1.174, 5.739, 16.727], [-7.054, 3.779, 16.686], [-4.802, 10.009, 17.929], [-2.853, 4.128, 17.94], [-2.787, 7.418, 17.939], [-0.814, 1.527, 17.927], [0.451, 4.052, 17.928], [-1.521, 9.94, 17.94], [-5.377, 5.393, 17.927], [0.514, 7.351, 17.94], [-1.177, 5.741, 19.174], [-7.047, 3.778, 19.156], [-5.086, 7.697, 19.162], [-3.133, 1.82, 19.167], [-0.895, 8.052, 20.355], [-6.769, 6.093, 20.34], [1.147, 5.461, 20.331], [-4.74, 3.498, 20.364], [-3.482, 6.014, 20.361], [2.401, 7.959, 20.331], [-1.446, 3.427, 20.343], [-3.401, 9.312, 20.357]]}, "structure_relaxed_in_r2scan": {"lattice_angstrom": [[3.921, 7.841, 0.0], [-7.841, 3.921, 0.0], [3.264, 2.831, 35.68]], "species": ["Co", "Co", "Co", "Co", "Ta", "Ta", "Ta", "Ta", "Ta", "Ta", "Ta", "Ta", "Co", "Co", "Co", "Co", "Si", "Si", "Si", "Ge", "Ge", "Ge", "Ge", "Ge", "Si", "Si", "Si", "Si", "Si", "Ge", "Ge", "Ge", "Ge", "Ge", "Si", "Si", "Si", "Si", "Si", "Ge", "Ge", "Ge", "Ge", "Ge", "Si", "Si", "Si", "Si", "Si", "Ge", "Ge", "Ge", "Ge", "Ge", "Si", "Si", "Si", "Si", "Si", "Ge", "Ge", "Ge", "Ge", "Ge", "Si", "Si", "Si", "Si", "Si", "Ge", "Ge", "Ge", "Ge", "Ge", "Si", "Si", "Si", "Si", "Si", "Ge", "Ge", "Ge", "Ge", "Ge", "Si", "Si", "Si", "Si", "Si", "Ge", "Ge", "Ge", "Ge", "Ge", "Co", "Ta", "Ge", "Si", "Ge", "Ge", "Si", "Si", "Si", "Si", "Co", "Co", "Co", "Co", "Ta", "Ta", "Ta", "Ta", "Ta", "Ta", "Ta", "Ta", "Co", "Co", "Co", "Co", "Ta", "Ta", "Ta", "Ta", "Ta", "Ta", "Ta", "Ta", "Co", "Co", "Co", "Co", "Ta", "Ta", "Ta", "Ta", "Ta", "Ta", "Ta", "Ta", "Co", "Co", "Co", "Co", "Ta", "Ta", "Ta", "Ta", "Ta", "Ta", "Ta", "Ta"], "cartesian_positions_angstrom": [[-2.477, 6.824, -14.02], [1.453, 4.863, -14.028], [-0.5, 0.956, -14.025], [-4.452, 2.915, -14.011], [1.084, 9.11, -12.995], [-0.185, 6.517, -12.988], [-2.158, 9.108, -12.88], [-6.043, 4.581, -12.907], [-2.799, 4.524, -12.89], [-0.201, 3.24, -12.896], [3.103, 6.504, -12.914], [-4.742, 7.155, -12.863], [-2.444, 6.826, -11.368], [1.434, 4.902, -11.348], [-0.519, 0.994, -11.336], [-4.454, 2.87, -11.261], [-6.481, 6.456, -10.931], [-2.952, 10.97, -10.934], [-2.118, 2.711, -10.958], [-0.617, 8.334, -10.838], [1.584, 7.314, -10.918], [-0.857, 5.018, -10.86], [-4.217, 5.223, -10.718], [-4.01, 8.624, -10.702], [-1.649, 10.075, -9.19], [2.084, 5.49, -9.167], [-2.335, 5.942, -9.122], [-1.212, 1.86, -8.881], [-6.671, 5.894, -8.696], [-1.971, 7.956, -7.767], [2.031, 7.661, -7.739], [-1.979, 3.924, -7.686], [-5.886, 3.937, -7.56], [-5.945, 7.795, -7.462], [0.014, 7.823, -6.33], [-3.906, 3.933, -6.235], [-3.885, 7.853, -6.242], [-0.021, -0.053, -6.215], [-0.08, 3.965, -6.188], [-3.921, 1.96, -4.852], [-3.921, 5.881, -4.852], [-3.921, 9.802, -4.852], [0.0, 1.96, -4.852], [0.0, 5.881, -4.852], [1.96, 5.881, -3.465], [-1.96, 1.96, -3.465], [-1.96, 5.881, -3.465], [-1.96, 9.802, -3.465], [-5.881, 5.881, -3.465], [1.96, 7.841, -2.079], [-1.96, 3.921, -2.079], [-1.96, 7.841, -2.079], [-5.881, 3.921, -2.079], [1.96, 3.921, -2.079], [-3.921, 7.841, -0.693], [0.0, 0.0, -0.693], [0.0, 3.921, -0.693], [0.0, 7.841, -0.693], [-3.921, 3.921, -0.693], [-3.921, 9.802, 0.693], [0.0, 1.96, 0.693], [0.0, 5.881, 0.693], [-3.921, 1.96, 0.693], [-3.921, 5.881, 0.693], [-1.96, 5.881, 2.079], [-1.96, 9.802, 2.079], [-5.881, 5.881, 2.079], [1.96, 5.881, 2.079], [-1.96, 1.96, 2.079], [-1.96, 7.841, 3.465], [-5.881, 3.921, 3.465], [1.96, 3.921, 3.465], [1.96, 7.841, 3.465], [-1.96, 3.921, 3.465], [0.0, 3.921, 4.852], [0.0, 7.841, 4.852], [-3.921, 3.921, 4.852], [-3.921, 7.841, 4.852], [0.0, 0.0, 4.852], [-0.092, 5.88, 6.133], [-3.895, 2.029, 6.208], [-3.96, 5.867, 6.353], [-3.941, 9.768, 6.32], [0.075, 1.939, 6.198], [-1.899, 9.78, 7.676], [-1.883, 2.078, 7.523], [-1.88, 5.845, 7.714], [1.722, 5.488, 7.566], [-5.983, 6.0, 7.84], [-1.039, 7.84, 8.782], [-0.973, 3.889, 8.853], [1.481, 7.934, 8.673], [-6.207, 3.863, 9.102], [-4.118, 7.391, 9.278], [1.446, 3.912, 9.202], [-4.574, 9.981, 9.474], [-6.905, 6.237, 10.981], [-4.647, 3.575, 11.015], [1.072, 5.53, 11.007], [-3.482, 5.827, 11.07], [-0.974, 8.038, 11.151], [2.246, 7.909, 11.059], [-1.497, 3.402, 11.133], [-3.123, 9.164, 11.278], [-7.085, 3.757, 11.442], [-3.162, 1.816, 11.658], [-5.078, 7.778, 11.586], [-1.192, 5.729, 11.783], [-5.422, 5.408, 13.072], [-0.83, 1.515, 13.041], [-1.457, 9.99, 13.095], [-4.803, 10.022, 13.051], [0.473, 7.35, 13.155], [-2.808, 7.354, 13.163], [0.422, 4.077, 13.146], [-2.866, 4.115, 13.171], [-7.063, 3.778, 14.195], [-5.1, 7.715, 14.227], [-3.127, 1.82, 14.264], [-1.184, 5.726, 14.317], [-0.924, 8.063, 15.531], [-6.752, 6.09, 15.496], [1.142, 5.475, 15.511], [-4.763, 3.503, 15.52], [-3.506, 6.012, 15.54], [2.408, 7.989, 15.489], [-1.434, 3.41, 15.523], [-3.442, 9.32, 15.504], [-5.099, 7.707, 16.714], [-3.137, 1.819, 16.716], [-1.179, 5.738, 16.736], [-7.066, 3.78, 16.698], [-4.823, 10.02, 17.947], [-2.853, 4.124, 17.949], [-2.786, 7.42, 17.953], [-0.82, 1.54, 17.938], [0.435, 4.062, 17.944], [-1.529, 9.946, 17.952], [-5.37, 5.388, 17.95], [0.493, 7.356, 17.95], [-1.176, 5.745, 19.198], [-7.056, 3.777, 19.169], [-5.084, 7.705, 19.178], [-3.143, 1.82, 19.18], [-0.895, 8.056, 20.392], [-6.775, 6.09, 20.378], [1.144, 5.47, 20.364], [-4.739, 3.511, 20.4], [-3.488, 6.018, 20.39], [2.381, 7.97, 20.363], [-1.457, 3.43, 20.385], [-3.405, 9.321, 20.383]]}}], "notes_on_the_results": {"notes": ["in its cell the two crystals have mixed, so the interface isn't abrupt: the barrier there is that of the mixed layer found, and not of the contact's own crystal and face, and the interface energy includes the heat of that reaction, as far as this thin cell and short search let it go", "the search could add or remove atoms at the chemical potentials given, as if from a reservoir, and the interface energy includes what that gained; had the two crystals been their only source, with pure elements left over, the same cells would give 0.38 J/m², or less if those elements reacted in turn"]}, "run_times": ["structure search with the learned potential PET-MAD, 2 runs (152 to 182 atoms): 792 to 1,109 s each on 16 vCPUs (AMD EPYC).", "r²SCAN relaxation in our DFT code (152 atoms): 276 s on 16 vCPUs (Intel Xeon).", "r²SCAN single point in our DFT code (152 atoms): 1,430 s on 16 vCPUs (AMD EPYC)."]}